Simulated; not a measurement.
{"formula": "Ca4ZnO5", "space_group": "I4", "property": "spontaneous polarisation and its reversal", "method": {"name": "r²SCAN, by the Berry phase along a path from a relaxed non-polar structure, at 0 K", "program": "The DFT code, with our own scripts for that structure, the path, the branch and the barrier", "known_error": "In our tests on 22 ferroelectric phases, the polarisation at 0 K was typically 28% from the one measured at finite temperature and usually too high, by half or more in all five with barriers under 5 meV per atom. At worst it was 6.6 times the measured one in SrBi₂Ta₂O₉ and 3.5 times in Sn₂P₂S₆, or 1.9 and 2.3 times other published values, which we took up only after seeing those misses. No measurement tests the barrier or the field."}, "notes": ["The polarisation is the change from the reference, a non-polar structure halfway to the reversed crystal, on the one branch that the Berry phase follows over 5 points of a path from there to the crystal, which are interpolated and not relaxed. It is the charge that this route carries, and one that moves other atoms, or turns whole molecules, can give another size or the opposite sign.", "The reference was relaxed with its symmetry held, and is given with its own axes, origin and order of sites.", "The shifts of the crystal's sites run from the reference to the crystal, and are measured from the mean of the O atoms.", "The reference is the top of the path. Another route could be easier.", "The ideal field comes from the path's steepest slope of the energy against the polarisation, with the whole crystal turning over at once. Real crystals switch at far lower fields, by moving the walls between domains, if they don't break down first.", "The remaining notes are on the crystal's structure and ground state.", "The gap in r²SCAN is typically 20 to 30% too narrow, by our tests."], "caution": "Some of these results are doubtful; see the notes after them.", "structure": {"cell": {"a": 7.385, "c": 4.776}, "sites": [["Ca", "8c", 0.1011, 0.2965, 0], ["Zn", "2a", 0, 0, 0.4659], ["O", "2a", 0, 0, 0.0358], ["O", "8c", 0.0942, 0.2891, 0.5036]], "relaxed_in": "r²SCAN", "starting_structure": "a calculated one from the Alexandria database"}, "values": {"spontaneous_polarisation_μC_per_cm2": 12.0, "switching_barrier_upper_bound_meV_per_atom": 3.4, "polar_well_depth_upper_bound_meV_per_atom": 3.4, "ideal_switching_field_upper_bound_MV_per_cm": 5.3, "its_components_along_the_axes_μC_per_cm2": {"c": -12.0}, "quanta_between_branches_μC_per_cm2": {"c": 58.8}, "shifts_along_the_polarisation_Å": {"Ca": 0.05, "Zn": 0.21, "O1": -0.12, "O2": 0.03}, "reference_band_gap_eV": 3.84, "reference_energy_above_the_crystal_meV_per_atom": 3.4, "reference_structure": {"space_group": "I4/m", "cell": {"a": 7.394, "c": 4.734}, "sites": [["Ca", "8h", 0.2041, 0.3994, 0], ["Zn", "2a", 0, 0, 0], ["O", "2b", 0, 0, 0.5], ["O", "8h", 0.0937, 0.7118, 0]]}}, "ground_state": {"method": "r²SCAN", "program": "dft", "energy_above_hull_meV_per_atom": 61, "magnetic_order": "none"}, "notes_on_the_results": {"notes": ["The path has a gap at every point that was calculated.", "The search went on to far references, which take a large shear, or a shift of over 1.2 Å for some atom or 0.56 Å as a root mean square. Their paths' values are printed only for comparison, since a real crystal may well not switch by so long a route.", "A far one, in space group I4/mmm, lies 221 meV per atom above the crystal. Its unrelaxed path's barrier is 221 meV per atom, and it carries 12.0 μC/cm².", "A far one, in space group P-1, lies 442 meV per atom above the crystal. Its unrelaxed path's barrier is 442 meV per atom, and it carries 46.8 μC/cm²."]}, "run_times": {"this_property": ["r²SCAN relaxation, 2 runs (10 atoms, 81 k-points): 8 s (5 steps) and 11 s (7 steps) on 4 vCPUs (AMD EPYC).", "r²SCAN relaxation, 2 runs (10 atoms): 7 s (4×4×4 k-mesh, 2 steps) and 12 s (80 k-points, 10 steps) on 16 vCPUs (AMD EPYC).", "r²SCAN single point, 2 runs (10 atoms): 8 s (256 k-points) and 10 s (320 k-points) on 4 vCPUs (AMD EPYC).", "r²SCAN single point (10 atoms, 240 k-points): 12 s on 16 vCPUs (AMD EPYC).", "r²SCAN single point with band energies, 5 runs (10 atoms): from 9 s (81 k-points, bands at 18 k-points) to 14 s (4×4×4 k-mesh, bands at 44 k-points) on 4 vCPUs (AMD EPYC), summing to 53 s.", "r²SCAN single point with band energies (10 atoms, 4×4×4 k-mesh, bands at 245 k-points): 11 s on 16 vCPUs (AMD EPYC).", "r²SCAN single point with Berry-phase polarisation, 15 runs (10 atoms): from 19 s to 42 s (both of those: 6×6×6 k-mesh) on 4 vCPUs (AMD EPYC), summing to 6.9 min.", "r²SCAN single point with Berry-phase polarisation, 9 runs (10 atoms, 7×7×7 k-mesh): 25 to 38 s each on 16 vCPUs (AMD EPYC), summing to 4.7 min.", "The learned potential PET-OMat, screening of polarisation-switching paths (10 atoms, 2 paths): 17 s on 4 vCPUs (AMD EPYC).", "Together these used 2.0 vCPU-hours."]}}